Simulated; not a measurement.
{"formula": "Rb2PbCr2O8", "space_group": "R-3m", "property": "surface energy and band edges", "of": {"face": "(0 1 -1 2)", "termination": "O, with Rb at 0.34 Å beneath it as cut"}, "method": {"name": "r²SCAN on a slab, with HSE06 for the band edges that are marked so", "program": "dft", "known_error": "In our tests on ten faces, ionisation energies were on average 0.4 eV off in HSE06 and 0.8 in r²SCAN, and up to 1.1 and 1.7 too low (MgO), and seven faces' affinities 0.3 and 0.4 eV off on average, and up to 0.9 and 1.2; the surface energy is untested."}, "notes": ["The band edges are the crystal's own, and leave out the face's states in the gap.", "The cut breaks 17.4 Rb–O (2.72 to 3.06 Å) and 4.3 Pb–O (2.61 Å) bonds per nm², for the two new faces together.", "The slab is bare and stoichiometric. A learned potential (PET-OMat) chose its cut and starting positions, from which r²SCAN relaxed it, with its middle held. A reconstruction may have been missed.", "The remaining notes are on the crystal's structure and ground state.", "In a chromate or an alkali metal's vanadate, the gap in r²SCAN can be too wide, as four were by 15 to 23% in our tests.", "With spin–orbit coupling a gap in r²SCAN is usually too narrow, so it needn't be nearer the real one than the gap without."], "caution": "Some of these results are doubtful; see the notes after them.", "structure": {"cell": {"a": 5.766, "c": 21.778}, "sites": [["Rb", "6c", 0, 0, 0.1979], ["Pb", "3a", 0, 0, 0], ["Cr", "6c", 0, 0, 0.3969], ["O", "6c", 0, 0, 0.3228], ["O", "18h", 0.1566, 0.8434, 0.5786]], "relaxed_in": "r²SCAN", "starting_structure": "a calculated one from the Materials Cloud three-dimensional crystals database, as copied in the data set Massive Atomic Diversity", "slab": {"atoms": 65, "thickness_A": 22.7, "surface_cell": {"a": 5.77, "b": 7.99, "gamma": 90.0}}}, "values": {"surface_energy_J_per_m2": null, "ionisation_energy_eV": 6.25, "electron_affinity_eV": 3.59, "ionisation_energy_hse06_eV": 6.86, "electron_affinity_hse06_eV": 3.22, "gap_at_face_eV": 2.52, "empty_surface_states_below_conduction_bottom_eV": 0.14, "tensile_surface_stress_averaged_over_directions_N_per_m": 0.7, "outer_atoms_move_out_from_slab_middle_A": {"O": 0.05}}, "ground_state": {"method": "r²SCAN", "program": "dft", "energy_above_hull_meV_per_atom": 0, "magnetic_order": "none"}, "notes_on_the_results": {"notes": ["Relaxed in a learned potential, the crystal would itself distort in this face's cell. That may have lowered the surface energy by up to 0.03 J/m², so it isn't given as a value. The slab's free planes may have distorted too, so its other values are less sure.", "The values leave out spin–orbit coupling, which takes the crystal's gap from 2.66 to 2.48 eV, and can move both band edges.", "Another cut of this face gives 0.31 J/m²."]}, "run_times": {"this_property": ["The learned potential PET-OMat, first guess at the structure, which DFT may not use (13 atoms): 9 s on 4 vCPUs (AMD EPYC).", "The learned potential PET-OMat, screening and relaxations of candidate slabs, 3 runs (at most 128 atoms): from 2.3 min (1 face) to 8.1 min (13 faces) on 16 vCPUs, summing to 13 min.", "r²SCAN relaxation in a fixed cell, 8 runs (cell with vacuum): from 10 s (26 atoms, 9 k-points, 4 steps) to 93 s (78 atoms, 6 k-points, 8 steps) on 16 vCPUs (Intel Xeon), summing to 5.9 min.", "r²SCAN single point, 8 runs: from 8 s (13 atoms, 4×4×4 k-mesh) to 44 s (39 atoms, 6 k-points, cell with vacuum) on 4 vCPUs (Intel Xeon), summing to 3.3 min.", "r²SCAN single point, 7 runs (cell with vacuum): from 18 s (52 atoms, 4 k-points) to 73 s (78 atoms, 9 k-points) on 16 vCPUs (Intel Xeon), summing to 4.4 min.", "r²SCAN single point with band energies, 4 runs (cell with vacuum): from 21 s (39 atoms, 16 k-points, bands at 12 k-points) to 82 s (78 atoms, 9 k-points, bands at 17 k-points) on 16 vCPUs (Intel Xeon), summing to 4.0 min.", "r²SCAN single point with band energies, 2 runs (13 atoms, bands at 1 k-point): 7 s (49 k-points) and 8 s (50 k-points) on 4 vCPUs (Intel Xeon).", "HSE06 single point with band energies (13 atoms, 50 k-points, bands at 2 k-points): 39 s on 16 vCPUs (Intel Xeon).", "HSE06 single point, 4 runs (cell with vacuum): from 24 s (26 atoms, 9 k-points) to 2.6 min (39 atoms, 6 k-points) on 16 vCPUs, summing to 7.3 min.", "Together these used 9.6 vCPU-hours.", "These runs were for 4 cuts of its faces together."]}}